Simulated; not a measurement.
{"formula": "SnO2", "space_group": "P4_2/mnm", "property": "surface energy and band edges", "of": {"face": "(1 0 0)", "termination": "O, with Sn at 0.92 Å beneath it as cut"}, "method": {"name": "r²SCAN on a slab, with HSE06 for the band edges that are marked so", "program": "dft", "known_error": "In our tests on ten faces, ionisation energies were on average 0.4 eV off in HSE06 and 0.8 in r²SCAN, and up to 1.1 and 1.7 too low (MgO), and seven faces' affinities 0.3 and 0.4 eV off on average, and up to 0.9 and 1.2; the surface energy is untested."}, "notes": ["The cut breaks 13.1 Sn–O (2.06 Å) bonds per nm², for the two new faces together.", "The slab is bare and stoichiometric. A learned potential (PET-OMat) chose its cut and starting positions, from which r²SCAN relaxed it, with its middle held. A reconstruction may have been missed.", "The values leave out spin–orbit coupling.", "The remaining notes are on the crystal's structure and ground state.", "The gap of an oxide of Zn, Cd, In or tetravalent Sn in r²SCAN is often half the real one."], "values": {"surface_energy_J_per_m2": 1.46, "ionisation_energy_eV": 8.39, "electron_affinity_eV": 6.62, "ionisation_energy_hse06_eV": 9.31, "electron_affinity_hse06_eV": 6.47, "gap_at_face_eV": 1.77, "tensile_surface_stress_averaged_over_directions_N_per_m": 1.9, "outer_atoms_move_out_from_slab_middle_A": {"O": 0.13}}, "measured": ["Measured on SnO2 (rutile, P42/mnm): electron affinity 4.5 eV (approximate, from conduction band minimum versus vacuum).", "Measured on SnO2 (P42/mnm): electron affinity 4.8 eV.", "Measured on SnO2 (rutile, P42/mnm): ionisation energy 8.5 eV.", "Measured on SnO2 (P42/mnm): ionisation energy 7.9 eV."], "structure": {"cell": {"a": 4.76, "c": 3.201}, "sites": [["Sn", "2a", 0, 0, 0], ["O", "4f", 0.3059, 0.3059, 0]], "relaxed_in": "r²SCAN", "starting_structure": "a calculated one from the Materials Project", "slab": {"atoms": 30, "thickness_A": 23.8, "surface_cell": {"a": 3.2, "b": 4.76, "gamma": 90.0}}}, "ground_state": {"method": "r²SCAN", "program": "dft", "energy_above_hull_meV_per_atom": 0, "magnetic_order": "none"}, "notes_on_the_results": {"notes": ["The remaining notes are on the crystal's structure and ground state.", "The crystal's relaxation began in space group Pnnm with 6 atoms in the primitive cell, and ended within 0.03 Å of the higher symmetry of space group P4_2/mnm."]}, "run_times": {"this_property": ["The learned potential PET-OMat, first guess at the structure, which DFT may not use (6 atoms): 9 s on 4 vCPUs (AMD EPYC).", "The learned potential PET-OMat, screening and relaxations of candidate slabs, 3 runs (at most 128 atoms): from 35 s (1 face) to 4.3 min (13 faces) on 16 vCPUs (AMD EPYC), summing to 5.7 min.", "r²SCAN relaxation in a fixed cell, 5 runs (cell with vacuum): from 9 s (30 atoms, 15 k-points, 5 steps) to 17 s (30 atoms, 20 k-points, 5 steps) on 16 vCPUs, summing to 59 s.", "r²SCAN relaxation in a fixed cell (18 atoms, 20 k-points, cell with vacuum, 5 steps): 23 s on 4 vCPUs (AMD EPYC).", "r²SCAN single point, 11 runs: from 5 s (6 atoms, 168 k-points) to 32 s (30 atoms, 35 k-points, cell with vacuum) on 4 vCPUs (AMD EPYC), summing to 3.2 min.", "r²SCAN single point (42 atoms, 20 k-points, cell with vacuum): 13 s on 16 vCPUs (AMD EPYC).", "r²SCAN single point with band energies, 3 runs (cell with vacuum): from 32 s (42 atoms, 21 k-points, bands at 28 k-points) to 34 s (30 atoms, 35 k-points, bands at 37 k-points) on 16 vCPUs, summing to 99 s.", "r²SCAN single point with band energies, 2 runs (6 atoms, bands at 1 k-point): 5 s (175 k-points) and 5 s (108 k-points) on 4 vCPUs (AMD EPYC).", "HSE06 single point (6 atoms, 175 k-points): 7 s on 16 vCPUs (Intel Xeon).", "HSE06 single point, 3 runs (cell with vacuum): from 34 s (18 atoms, 12 k-points) to 1.7 min (30 atoms, 8 k-points) on 16 vCPUs, summing to 3.8 min.", "Together these used 3.6 vCPU-hours.", "These runs were for 3 cuts of its faces together."]}}